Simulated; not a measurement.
{"formula": "Ba2PdUS6", "space_group": "C2/m", "property": "effective masses", "method": {"name": "r²SCAN+rVV10 without spin–orbit coupling or phonons, as the bare bands' conductivity masses, averaged over each edge's carriers at 300 K", "program": "The DFT code and BoltzTraP2 26.3.1"}, "notes": ["A carrier's mass is the harmonic mean over directions.", "The distance to the next band is the least at one k-point, among the states within 0.1 eV of the edge.", "Values are capped at 50 mₑ. A heavier mass is only rough, and the interpolation's noise can make it far too light.", "In reality an actinide's 5f bands are much changed by spin–orbit coupling and by correlation, which are left out, so the figures for any edge that is made of them are only a rough guide.", "Coordinates of k are in the reciprocal axes of the conventional cell.", "The remaining notes are on the crystal's structure and ground state.", "With spin–orbit coupling a gap in r²SCAN+rVV10 is usually too narrow, so it needn't be nearer the real one than the gap without."], "caution": "Some of these results are doubtful; see the notes after them.", "values": {"electron_mass_mₑ": 4.4, "electron_masses_by_direction_mₑ": {"along c": 2.8, "along b": 3.2, "normal to the bc plane": "over 50"}, "electron_density_of_states_mass_mₑ": 10, "effective_density_of_conduction_states_at_300_K_per_cm3": 7.9e+20, "conduction_bottom_at": "near k = (0.49, 0, −0.45)", "distance_to_the_next_conduction_band_eV": 0.08, "hole_mass_mₑ": 1.9, "hole_masses_by_direction_mₑ": {"at 15° from the normal to the bc plane": 0.8, "along b": 4.9, "at 15° from c": 7.0}, "hole_density_of_states_mass_mₑ": 4.2, "effective_density_of_valence_states_at_300_K_per_cm3": 2.2e+20, "valence_top_at": "zone-boundary point k = (0, 0, 0.5)", "distance_to_the_next_valence_band_eV": 0.0}, "structure": {"cell": {"a": 12.768, "b": 6.751, "c": 6.924, "beta": 124.03}, "sites": [["Ba", "4i", 0.2564, 0, 0.7397], ["Pd", "2a", 0, 0, 0], ["U", "2d", 0, 0.5, 0.5], ["S", "4i", 0.2688, 0, 0.2015], ["S", "8j", 0.0364, 0.2388, 0.2768]], "relaxed_in": "r²SCAN+rVV10", "starting_structure": "a calculated one from the Alexandria database"}, "ground_state": {"method": "r²SCAN+rVV10", "program": "dft", "energy_above_hull_meV_per_atom": 63, "magnetic_order": "none"}, "notes_on_the_results": {"notes": ["The conduction band comes within 0.02 eV of its bottom at the zone-boundary point k = (0, 0, 0.5) too.", "Electrons, whose edge lies at a point near k = (0.49, 0, −0.45): 2.75 mₑ along c, 3.24 along b and 200 normal to the bc plane, with a harmonic mean of 4.43. Their band comes within 0.02 eV of that edge at the zone-boundary point k = (0, 0, 0.5), where the gap counts as direct. Their density-of-states mass, with all bands and valleys, is 10.0 mₑ. At the edge's own wavevector, the next band lies 0.18 eV higher. Among the states within 0.1 eV of the edge, that vertical distance falls to about 0.08 eV.", "HSE06 puts the conduction bottom at zone-boundary point k = (0, 0, 0.5), so the electrons' masses may differ from these.", "HSE06 puts the valence top at zone-boundary point k = (1, 0, 0), so the holes' masses may differ from these.", "The gap of these bands, 0.54 eV, is well under HSE06's with spin–orbit coupling, 1.13, so their edges may be other states than the real ones, or have other shapes.", "The remaining notes are on the crystal's structure and ground state.", "At its size, the gap in r²SCAN+rVV10 is typically 20 to 40% too narrow, by our tests, and can be under half the real one."], "on_the_method": {"known_error": "We have no test on bands as narrow as its electrons', whose masses depend strongly on the functional, and whose real carriers often hop as small polarons."}}, "run_times": {"this_property": ["r²SCAN+rVV10 single point with band energies, 5 runs (10 atoms, 120 k-points): from 10 s (bands at 290 k-points) to 19 s (bands at 257 k-points) on 16 vCPUs (Intel Xeon), summing to 69 s.", "r²SCAN+rVV10 single point with band energies (10 atoms, 120 k-points, bands at 1 k-point): 14 s on 4 vCPUs (Intel Xeon).", "BoltzTraP2, band interpolation and Boltzmann transport (10 atoms, 5 bands, 571 irreducible k-points): 5 s on 4 vCPUs (AMD EPYC).", "Together these used 20 vCPU-minutes."]}}